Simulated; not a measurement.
{"step": "Si–F → bare Si + F in a nearby bond", "site": "a dangling bond on Si, backed by two Si and one O", "place": "0.7 Å into the Si₀.₇₅Ge₀.₂₅ from interface 2, strained Si₀.₇₅Ge₀.₂₅(001) under SiO₂", "stack": "SiO₂ on strained Si₀.₇₅Ge₀.₂₅(001)", "series": ["F that leaves one passivated site, to end in a nearby bond (at H111, a dangling bond on Si, backed by two Si and one O) in a stack of SiO₂ on strained Si₀.₇₅Ge₀.₂₅(001), by the charge", "the step X–F → bare X + F in a nearby bond (X is the site's own atom), at the dangling bonds in a stack of SiO₂ on strained Si₀.₇₅Ge₀.₂₅(001)"], "model": "The clean cell has 208 atoms and is 10.9 × 10.9 Å in the plane. It repeats 18 Å of Si₀.₇₅Ge₀.₂₅ and 12 Å of amorphous SiO₂, with no vacuum. In the plane the Si₀.₇₅Ge₀.₂₅ has r²SCAN's lattice constant of Si (a = 5.444 Å). The alloy is ordered, but its atoms that bond to the film's anions are all Si, and so are those that bear H. Its band edges are those of a 16-atom cell of another order, which in r²SCAN lay within 0.06 eV (about 10% of the gap) of the mean of six random 64-atom ones. The film is one small, fully bonded network of about 2.2 g/cm³, which stands in for the glass. The channel's atoms with one, two and three bonds to O number 2, 5 and 2 at interface 1, and 2, 5 and 0 at interface 2. The cell has the bonds of a model of SiO₂ on Si(001). That is one of 48 networks that were annealed by switching bonds under a model of springs, with six H atoms on chosen sorts of site. The learned potential PET-MAD relaxed the lowest, and r²SCAN chose among eight for a low energy, a clean gap, a small field in the channel and a usual density. The cell was aged until 47 anneals and pushes with PET-MAD proposed nothing that r²SCAN put 0.01 eV lower. r²SCAN then relaxed its atoms and its period. A real interface has many local structures, and this is only one. The disorder of so small a cell leaves a built-in field of about 0.5 V/nm in the film, in HSE06, which shifts its levels with depth. The alloy's order has two planes of pure Si and two of half Ge in turn, which a trend with depth will follow. The three planes beside interface 2 have no Ge.", "method": "Plane-wave PAW DFT in our DFT code, with waves that fade out about a cutoff of 510 eV and end at 561, the one k-point (¼, ¼, ¼) and 0.01 eV of Gaussian smearing. A model of springs sketched routes for this step, with its possible partners and the sides from which they meet. A learned potential followed those, and proposed 4 routes. The meta-GGA r²SCAN took a single point at each one's top, and relaxed the ends of the lowest 3, with all atoms free in a fixed lattice. It ran a climbing-image nudged elastic band of five inner images on 1 of them. The screened hybrid HSE06 then relaxed that route's ends and band again. The values in the double range-separated hybrid HISS are single points on HSE06's structures. The values in the GGA RPBE are single points on r²SCAN's structures. The periodic images of each stage's fitted dipole are removed by this study's own model of layered dielectrics. Every functional's start, top and end were solved with a search for lower electronic states. This is one step at one site of one model, and another mechanism can be lower. The energies have no vibrations, tunnelling or temperature.", "known_errors": "Against 10 measured activation energies of H₂'s reaction with dangling bonds and of the H's loss, with zero-point terms, HSE06 was 0.35 eV off on average (16% of their size). That missed our marks, but beat predicting no change between like cases. The others' mean misses were: HISS 0.36 eV (17%), r²SCAN 0.39 eV (18%). At the Si and Ge of a channel, its barriers counted from H₂ in the gas were on average 0.33 eV too low (21%), and its energies to free an H atom 0.48 eV too high (18%). Some of the measured barriers count from H₂ dissolved in the oxide, which could move that first error by 0.1 eV (6%) either way. Those are all in Si, SiGe, SiC or SiO₂, and no other material's, passivant's or step's energy was checked. In 162 cases drawn at random, a wider search from another seed found a top over 0.1 eV lower in r²SCAN for 11, by up to 1.05 eV (65% of its barrier). In 124 cases, VASP's r²SCAN barrier on the same structures differed by 0.01 eV on average (0.9%). A site alone was relaxed once from the clean stack's structure, with no search for lower forms. ", "notes": ["In HSE06, HISS, r²SCAN and RPBE the top is lower with more unpaired spins than the path had, and has that state's energy, without a relaxation of its own."], "conventions": "The reaction energy is the end's less the start's. Each is this route's own local minimum, with the reactants or the products side by side, and their lowest form can lie well under it. Atoms keep their numbers in the clean stack, but for added ones and the site's own H, which follow those, and z runs across the layers. Each near atom is given in one periodic image, so a bond may cross the cell's edge. An IAO charge is an atom's charge in our DFT code's intrinsic atomic orbitals.", "bonds_in_HSE06": {"broken": ["Si1–F209", "Si4–Si10"], "formed": ["Si4–F209", "Si10–F209"]}, "barrier_eV": {"HSE06": 2.92, "HISS": 3.07, "r²SCAN": 2.75, "RPBE": 2.68}, "reverse_barrier_eV": {"HSE06": 0.82, "HISS": 0.8, "r²SCAN": 0.66, "RPBE": 0.73}, "reaction_energy_eV": {"HSE06": 2.09, "HISS": 2.27, "r²SCAN": 2.08, "RPBE": 1.94}, "agreement_of_the_functionals": {"spread_of_the_barrier": "0.39 eV, or 13% of HSE06's barrier", "all_give_the_reaction_energy_one_sign": true}, "paths": {"HSE06": {"distance_along_it_angstrom": [0.0, 1.53, 3.16, 4.58, 5.93, 7.06, 8.16], "uncorrected_energy_eV": [0.0, 0.24, 1.5, 1.97, 2.97, 2.32, 2.09], "lengths_angstrom": {"Si1–F209": [1.6, 1.59, 1.73, 2.96, 2.8, 2.93, 3.24], "Si4–Si10": [2.37, 2.36, 2.38, 2.39, 3.33, 3.66, 3.56], "Si4–F209": [4.69, 3.81, 2.44, 1.67, 1.61, 1.63, 1.66], "Si10–F209": [3.47, 3.16, 2.67, 2.82, 2.59, 2.18, 1.98]}}, "r²SCAN": {"distance_along_it_angstrom": [0.0, 1.62, 3.18, 4.57, 5.96, 7.13, 8.2], "uncorrected_energy_eV": [0.0, 0.26, 1.42, 1.91, 2.83, 2.27, 2.08], "lengths_angstrom": {"Si1–F209": [1.6, 1.6, 1.74, 2.94, 2.8, 2.95, 3.23], "Si4–Si10": [2.37, 2.36, 2.38, 2.4, 3.31, 3.69, 3.56], "Si4–F209": [4.71, 3.79, 2.46, 1.67, 1.61, 1.63, 1.66], "Si10–F209": [3.5, 3.17, 2.7, 2.82, 2.63, 2.21, 2.0]}}}, "rates": {"about": "Estimates as (kT/h) exp(−barrier/kT), with any zero-point term above, and with no entropy or tunnelling. They are for atoms that already lie as at that end, so the supply of a reactant isn't in them. A barrier under 0.15 eV has none, nor has a path with no top between its ends, or an end that is held or that lies over a dip. The isotope ratio is from the harmonic partition functions of the modes above. An error of 0.1 eV is a factor of 18 at 125 °C, and of 6 at 400 °C.", "forward at 125 °C": {"log10_per_second": {"HSE06": -24.0, "HISS": -25.9, "r²SCAN": -21.9, "RPBE": -21.0}, "spread_in_decades": 4.9}, "forward at 400 °C": {"log10_per_second": {"HSE06": -8.7, "HISS": -9.8, "r²SCAN": -7.4, "RPBE": -6.9}, "spread_in_decades": 2.9}, "reverse at 125 °C": {"log10_per_second": {"HSE06": 2.5, "HISS": 2.8, "r²SCAN": 4.6, "RPBE": 3.7}, "spread_in_decades": 2.1}, "reverse at 400 °C": {"log10_per_second": {"HSE06": 7.0, "HISS": 7.2, "r²SCAN": 8.2, "RPBE": 7.7}, "spread_in_decades": 1.2}}, "electrons_in_HSE06": {"gap of Si₀.₇₅Ge₀.₂₅, eV": 0.91, "start": {"iao_charges": {"F209": -0.54, "Si1": 1.12, "Si4": 1.09, "Si10": -0.18}}, "top": {"iao_charges": {"F209": -0.54, "Si1": 0.62, "Si4": 1.47, "Si10": -0.16}, "hirshfeld_spins": {"Si1": -0.34, "Si10": 0.27}, "localised orbitals over the valence edge of Si₀.₇₅Ge₀.₂₅": [{"eV": 0.12, "spin": "up", "filling": 1.0, "largest_shares": {"Si10": 0.33, "Si1": 0.06}}, {"eV": 0.15, "spin": "down", "filling": 1.0, "largest_shares": {"Si1": 0.33, "Si10": 0.15}}]}, "end": {"iao_charges": {"F209": -0.49, "Si1": 0.34, "Si4": 1.48, "Si10": 0.25}, "localised orbitals over the valence edge of Si₀.₇₅Ge₀.₂₅": [{"eV": -0.21, "spin": "both", "filling": 1.0, "largest_shares": {"Si1": 0.31, "Si10": 0.1, "Si9": 0.07, "O154": 0.05}}]}}, "ends_in_HSE06": {"start": [{"atom": "F209", "bonds_angstrom": {"Si1": 1.595}}, {"atom": "Si1", "bonds_angstrom": {"F209": 1.595, "O154": 1.622, "Si9": 2.323, "Si10": 2.355}, "bond_angles_degrees": [98.4, 102.4, 104.4, 110.0, 120.6, 121.9]}, {"atom": "Si4", "bonds_angstrom": {"O161": 1.638, "O205": 1.651, "Si10": 2.37, "Si15": 2.379}, "bond_angles_degrees": [107.5, 107.5, 109.4, 109.4, 110.1, 112.8]}, {"atom": "Si10", "bonds_angstrom": {"Si1": 2.355, "Si4": 2.37, "Si18": 2.371, "Si19": 2.379}, "bond_angles_degrees": [101.2, 101.3, 109.1, 113.3, 113.6, 116.2]}], "end": [{"atom": "F209", "bonds_angstrom": {"Si4": 1.657, "Si10": 1.982}, "bond_angles_degrees": [155.7]}, {"atom": "Si1", "bonds_angstrom": {"O154": 1.675, "Si10": 2.315, "Si9": 2.398}, "bond_angles_degrees": [79.8, 102.0, 108.4]}, {"atom": "Si4", "bonds_angstrom": {"O161": 1.611, "O205": 1.617, "F209": 1.657, "Si15": 2.336}, "bond_angles_degrees": [98.5, 98.8, 105.6, 113.1, 115.5, 120.9]}, {"atom": "Si10", "bonds_angstrom": {"F209": 1.982, "Si1": 2.315, "Si19": 2.346, "Si18": 2.354}, "bond_angles_degrees": [89.6, 93.9, 97.7, 113.3, 122.3, 123.1]}]}, "near_atoms_in_HSE06_angstrom": {"start": {"F209": [-1.34, 3.08, -0.29], "Si4": [1.02, -0.86, 0.65], "O161": [1.65, -0.16, -0.68], "O205": [-0.11, -1.98, 0.2], "Si10": [-0.1, 0.76, 1.98], "O154": [-2.48, 0.86, -0.12], "Si1": [-1.73, 1.98, 0.79], "Si120": [2.72, 0.76, -1.5], "Si3": [-1.26, -3.09, 0.63], "Si129": [-3.32, 0.4, -1.42], "O187": [1.06, 3.62, -0.41], "Si15": [2.65, -1.97, 1.98], "Si19": [-1.46, -0.62, 3.36], "Si133": [1.18, 3.35, -2.0], "O155": [3.76, 1.46, -0.5], "O178": [-0.24, 3.17, -2.73], "Si18": [1.28, 2.12, 3.35], "O189": [-4.0, 1.71, -2.12], "Si20": [1.27, -3.41, 3.28], "Si2": [1.51, 4.81, 0.64], "Si9": [-2.93, 3.33, 2.24], "Si142": [-1.4, 4.1, -3.36], "Ge25": [-2.81, 0.64, 4.87], "Si139": [-2.87, -4.82, -1.42], "Si26": [-0.06, 3.47, 4.73], "O207": [-1.81, 5.27, -2.34], "O156": [-3.49, 5.06, -0.34], "Si6": [-4.41, 4.51, 0.88]}, "top, those over 0.1 Å from the start": {"F209": [0.0, 0.0, 0.0], "Si4": [1.08, -1.17, 0.23], "O161": [2.11, -0.67, -0.94], "O205": [0.09, -2.44, 0.01], "Si10": [-0.27, 0.97, 2.39], "O154": [-2.42, 1.19, -0.18], "Si1": [-1.66, 2.02, 0.99], "Si120": [2.8, 0.66, -1.56], "Si3": [-1.25, -3.23, 0.59], "Si129": [-3.23, 0.52, -1.41], "O187": [0.69, 3.63, -0.33], "Si15": [2.57, -1.9, 1.96], "Si133": [0.99, 3.23, -1.88], "O178": [-0.42, 3.07, -2.65], "Si18": [1.28, 2.23, 3.51], "Si2": [1.38, 4.75, 0.68], "Si9": [-2.92, 3.48, 2.23], "Si139": [-2.96, -4.89, -1.46], "Si26": [-0.06, 3.55, 4.87], "O207": [-1.89, 5.25, -2.41], "O156": [-3.55, 4.93, -0.42]}, "end, those over 0.1 Å from the start": {"F209": [0.76, 0.09, 1.31], "Si4": [1.27, -1.22, 0.43], "O161": [1.82, -0.44, -0.87], "O205": [-0.05, -2.1, 0.14], "Si10": [-0.55, 1.21, 2.28], "O154": [-2.46, 0.93, -0.18], "Si1": [-1.54, 2.19, 0.43], "O187": [0.9, 3.67, -0.38], "Si15": [2.76, -2.13, 1.99], "Si133": [1.09, 3.32, -1.94], "O178": [-0.34, 3.14, -2.68], "Si18": [1.21, 2.23, 3.45], "Si9": [-2.78, 3.25, 2.19], "Si26": [-0.09, 3.57, 4.84], "Si6": [-4.35, 4.42, 0.92]}}, "run_times": ["r²SCAN relaxation in our DFT code (208 atoms): 37 s on 16 vCPUs (AMD EPYC).", "r²SCAN single point with a search for lower states in our DFT code, 5 runs (208 atoms): 84 to 696 s each on 16 vCPUs (AMD EPYC, Intel Xeon).", "sketches of the reaction's routes from a model of springs: 4 s on 2 vCPUs (AMD EPYC).", "searches for saddles and their ends with a learned potential, and not DFT (208 atoms): 70 s on one shared H100.", "r²SCAN single point in our DFT code, 4 runs (208 atoms): 43 to 62 s each on 16 vCPUs (AMD EPYC, Intel Xeon, Intel Xeon 6975P-C).", "r²SCAN relaxation of a reaction's end in our DFT code, 7 runs (208 atoms): 67 to 153 s each on 16 vCPUs (AMD EPYC, AMD EPYC 9755, Intel Xeon, Intel Xeon Platinum 8488C).", "r²SCAN elastic band in our DFT code (208 atoms): 1,324 s on 16 vCPUs (Intel Xeon Platinum 8488C).", "HSE06 relaxation in our DFT code (208 atoms): 221 s on 16 vCPUs (AMD EPYC).", "HSE06 single point with a search for lower states in our DFT code (208 atoms): 34 s on one H100.", "HSE06 relaxation of a reaction's end in our DFT code, 2 runs (208 atoms): 191 s each on 16 vCPUs (AMD EPYC).", "HSE06 elastic band in our DFT code (208 atoms): 1,485 s on 32 vCPUs (AMD EPYC).", "HSE06 single point with a search for lower states in our DFT code, 3 runs (208 atoms): 455 to 753 s each on 32 vCPUs (AMD EPYC, Intel Xeon).", "HSE06 relaxation of a reaction's end in our DFT code (208 atoms): 13 s on one H200.", "HSE06 single point with a search for lower states in our DFT code (208 atoms): 26 s on one H200.", "HISS single point with a search for lower states in our DFT code, 3 runs (208 atoms): 502 to 684 s each on 32 vCPUs (AMD EPYC).", "HISS single point with a search for lower states in our DFT code, 2 runs (208 atoms): 42 to 58 s each on one H200.", "RPBE single point with a search for lower states in our DFT code, 5 runs (208 atoms): 51 to 221 s each on 16 vCPUs (AMD EPYC, Intel Xeon)."]}